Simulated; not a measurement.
{"material": "amorphous SiO₂/largely crystalline HfO₂ with an oxide layer of Ti, at 10.9×10¹⁴ cations/cm²", "family": "thinner and thicker dipole layers between amorphous silica and largely crystalline hafnia", "design": {"dopant": "Ti", "codopant": null, "share": 50, "cations": 12}, "added_cations_1e14_per_cm2": {"Ti": 10.88}, "method": "Learned potentials made this structure. NEP89 quenched the two films, and PET-MAD relaxed them, and then, with every mass set to 25 u, melted the middle of the stack at 5000 K, held it at 3200 K for 4.5 ps, cooled it to 1400 K in 9 ps and then to 100 K, and relaxed it. r²SCAN at 500 eV (PAW, Γ point, dipole correction) then relaxed it for up to 12 steps, towards 0.12 eV/Å. Atoms tagged 0 stayed where the potentials put them, and those tagged 2 moved as one body. The undoped stacks' and crystalline oxides' values were calculated beforehand in the DFT code, with the same PAW files. A threshold shift is the vacuum step of a blank, which is the same stack with a layer of HfO₂, less this stack's. The blank's layer has as many cations as this one. What HSE06 adds to the blank is taken from a blank with eight. No cell was tested for whether bonds still join the silica to the hafnia.", "check_against_measurements": "At this dose the method failed its check. With La, Al and Y, mean shifts from the blank were 0.37 V off, where predicting no shift gives 0.29, though the three came out in the measured order. From the stack with no layer, which wasn't the check's zero, they were 0.20 V off. The measured values were interpolated or scaled from other doses, and the other elements and quantities are unchecked at this one. Measured with Ti alone, in other stacks: about +0.25 V for 1 nm of its oxide (Maeng et al., Applied Physics Letters 96, 082905, 2010).", "limits": "There is no silicon channel, gate metal or fixed charge, and the layer was put at the interface by hand. The potentials have no explicit long-range electrostatics. PET-MAD's energies favour large dipoles more than r²SCAN's do, so it probably exaggerates differences between layers. The slab's free faces can set its gap. The melt's height is fixed by an assumed volume for each oxide, which the added thickness mostly repeats.", "note": "This is one small glass. Its step scatters from glass to glass by 0.6 to 1.2 V, depending on the layer, so only the mean of many is a prediction. A state's shares are as the DFT code divides it among the atoms, and another division would give other shares.", "zero_of_the_shifts": "The blank only adds HfO₂ to HfO₂, which should shift nothing, yet its vacuum step lies 0.41 ± 0.05 V from that of the stack with no layer, for an unknown cause. So the zero of these shifts is unsure by about that much, and those from the blank were mostly more negative than the measured ones. This layer's mean shift is negative from the blank and positive from the stack with no layer, so the calculation doesn't show which way it moves a threshold.", "threshold_shift_of_all_cells_V": {"mean": -0.198, "standard_error": 0.073, "cells": 126, "mean_from_the_stack_with_no_layer": 0.211}, "r2SCAN": {"vacuum_step_hafnia_less_silica_eV": -1.529, "slab_gap_eV": 3.192, "highest_filled_state_shares": {"O": 0.95, "Si": 0.0, "Hf": 0.05, "Ti": 0.0}, "lowest_empty_state_shares": {"O": 0.19, "Si": 0.01, "Hf": 0.01, "Ti": 0.79}, "threshold_shift_V": -0.326, "largest_force_left_eV_per_angstrom": 0.366, "dopants": {"Ti": {"effective_coordination_number": 4.5, "oxygen_bond_angstrom": 1.88, "share_of_its_oxygens_on_Si": 0.33, "share_of_its_oxygens_on_Hf": 0.56}}, "Si_O_Si_bridges": 41, "oxygens_on_one_Si": 14, "O_O_bonds": 0}, "structure_from_the_learned_potentials": {"cell_angstrom": [10.5, 10.5, 30.0], "elements": "O O Si O O Si O Si Si O O O Si O O O O O O O O O O Si O O O O O Si Si O Si Si O O O O Si O O O O Si Si O Si Si Si O O Si Si O Si O O O Si O O O Si O Si O O Si O O O Si O O Hf O O O Hf O Hf O O O O O O Hf O O Hf O O O O O Hf O Hf O Hf O Hf O Hf Hf O Hf Hf Hf O Hf O O Hf O O Hf O Hf O Hf O O O O O O O O Hf Hf O Hf O O O O Hf O Hf O O O Ti O O O O O Ti O Ti O O Ti O O Ti O O O O O Ti O Ti O O O O Ti Ti O Ti Ti O Ti O O", "tags": "101110010000011110111100011001100101111000100010100000101101001000011010121221211211122112111121122211222212222121212122112212211112111222211212111111111111111111111111111111111111", "positions_angstrom": [[6.713, 7.95, 11.377], [4.267, 9.809, 8.69], [4.381, 1.981, 10.856], [4.503, 3.569, 11.211], [3.574, 1.265, 12.087], [1.011, 0.326, 6.643], [6.202, 9.382, 6.769], [7.875, 7.472, 15.279], [4.406, 6.244, 7.111], [1.91, 1.123, 5.541], [3.037, 5.492, 7.502], [6.726, 3.792, 5.082], [10.164, 8.204, 6.53], [0.986, 6.249, 9.946], [6.995, 0.515, 15.68], [0.95, 1.273, 12.485], [9.694, 4.26, 10.275], [7.624, 4.59, 7.5], [2.088, 10.24, 10.474], [8.214, 9.883, 10.81], [5.786, 5.782, 12.144], [3.507, 1.602, 9.538], [8.337, 10.475, 7.76], [10.288, 6.881, 9.071], [7.386, 8.302, 8.808], [1.694, 3.866, 9.182], [8.086, 5.859, 15.649], [5.408, 3.419, 7.363], [9.9, 5.67, 8.065], [2.217, 0.356, 11.989], [5.969, 7.31, 12.671], [10.489, 1.35, 7.348], [3.357, 1.663, 6.068], [0.79, 4.655, 10.256], [8.288, 2.269, 6.428], [9.861, 0.816, 17.217], [4.047, 9.872, 14.924], [2.852, 7.637, 20.894], [7.902, 8.342, 10.346], [9.252, 4.658, 5.578], [2.946, 2.609, 7.349], [0.332, 9.541, 5.917], [4.532, 7.992, 13.069], [2.288, 4.052, 7.677], [7.985, 3.82, 6.11], [8.599, 2.178, 9.064], [8.406, 3.29, 10.204], [4.647, 9.438, 7.149], [2.911, 0.124, 9.127], [0.233, 6.815, 5.895], [1.908, 10.267, 7.867], [6.268, 4.406, 8.353], [8.918, 1.454, 7.666], [4.84, 5.424, 5.746], [5.199, 4.329, 12.501], [10.433, 8.205, 8.144], [2.373, 9.584, 12.942], [6.94, 3.995, 9.818], [7.622, 9.087, 7.423], [9.184, 7.325, 10.235], [4.16, 0.255, 6.296], [5.475, 5.844, 8.32], [0.783, 4.754, 13.206], [4.175, 7.852, 6.902], [10.364, 5.351, 6.533], [8.543, 8.26, 6.37], [1.026, 4.237, 6.676], [3.36, 8.755, 13.926], [4.837, 0.468, 17.454], [4.233, 2.712, 5.152], [8.447, 2.358, 11.576], [5.255, 3.833, 5.767], [9.381, 8.009, 14.899], [6.701, 0.665, 24.858], [7.218, 2.43, 20.8], [6.704, 4.165, 24.868], [1.45, 0.663, 24.859], [8.078, 4.355, 20.889], [2.746, 9.406, 24.49], [0.31, 7.672, 21.294], [4.355, 7.595, 19.494], [9.471, 2.413, 23.099], [5.656, 4.212, 21.34], [0.33, 0.58, 21.235], [5.799, 2.513, 19.394], [9.143, 7.665, 24.911], [6.749, 5.912, 22.906], [1.815, 5.93, 17.487], [8.494, 6.091, 19.246], [6.746, 9.415, 22.901], [1.778, 5.864, 20.829], [0.647, 9.309, 19.158], [8.11, 0.566, 20.925], [3.15, 5.697, 19.213], [6.75, 2.422, 22.904], [2.092, 0.052, 16.787], [9.638, 4.384, 19.298], [1.498, 5.909, 22.906], [2.748, 2.409, 24.492], [6.702, 7.666, 24.86], [7.022, 9.301, 20.787], [5.815, 9.133, 19.053], [7.997, 9.412, 24.485], [4.218, 9.408, 23.099], [0.084, 0.663, 23.385], [7.998, 2.411, 24.489], [8.881, 2.49, 19.546], [7.998, 5.912, 24.491], [2.747, 5.907, 24.494], [0.083, 7.662, 23.385], [3.891, 7.659, 24.916], [4.429, 0.782, 19.569], [3.896, 4.157, 24.918], [3.31, 2.462, 19.282], [5.332, 7.659, 23.388], [8.088, 7.478, 21.2], [4.22, 5.91, 23.106], [4.452, 4.135, 19.772], [1.45, 7.659, 24.861], [0.087, 4.162, 23.389], [0.362, 4.152, 21.034], [9.544, 0.528, 19.366], [9.142, 0.66, 24.91], [9.469, 9.413, 23.093], [2.633, 2.366, 16.24], [3.89, 0.654, 24.912], [1.5, 2.419, 22.905], [2.93, 0.726, 21.09], [8.678, 9.073, 19.449], [3.217, 5.057, 16.367], [1.8, 9.507, 20.849], [5.337, 4.162, 23.393], [0.493, 6.247, 19.242], [1.77, 2.374, 20.75], [5.617, 0.527, 21.176], [4.223, 2.412, 23.105], [1.496, 9.41, 22.902], [9.146, 4.16, 24.912], [5.332, 0.66, 23.386], [5.549, 7.756, 21.248], [0.871, 2.307, 17.176], [1.453, 4.162, 24.867], [0.836, 7.75, 16.919], [9.47, 5.912, 23.102], [10.13, 2.088, 13.442], [0.834, 1.643, 19.082], [0.637, 6.335, 13.36], [3.228, 9.566, 19.278], [5.865, 1.344, 10.599], [9.811, 4.045, 13.52], [7.318, 0.81, 11.536], [4.218, 4.609, 13.736], [0.544, 7.236, 14.979], [1.098, 4.076, 18.177], [7.854, 2.86, 15.285], [3.721, 0.761, 16.046], [9.071, 0.773, 13.981], [2.922, 4.133, 21.145], [9.525, 7.54, 19.898], [3.179, 7.646, 17.728], [6.506, 0.608, 13.095], [5.693, 5.902, 19.432], [1.761, 3.917, 14.184], [10.401, 2.365, 15.302], [6.366, 1.976, 14.338], [0.323, 5.557, 15.862], [9.163, 4.42, 15.614], [7.63, 0.43, 18.201], [7.228, 8.366, 16.479], [2.332, 7.839, 14.767], [1.312, 4.33, 11.733], [1.903, 9.028, 17.742], [8.707, 1.229, 15.803], [6.922, 7.467, 13.965], [3.318, 3.822, 15.094], [7.033, 5.889, 20.812], [4.706, 2.202, 15.053], [6.571, 9.938, 17.308], [9.33, 3.807, 17.281], [6.313, 3.302, 13.087]]}, "structure_after_r2SCAN": {"cell_angstrom": [10.5, 10.5, 30.0], "elements": "O O Si O O Si O Si Si O O O Si O O O O O O O O O O Si O O O O O Si Si O Si Si O O O O Si O O O O Si Si O Si Si Si O O Si Si O Si O O O Si O O O Si O Si O O Si O O O Si O O Hf O O O Hf O Hf O O O O O O Hf O O Hf O O O O O Hf O Hf O Hf O Hf O Hf Hf O Hf Hf Hf O Hf O O Hf O O Hf O Hf O Hf O O O O O O O O Hf Hf O Hf O O O O Hf O Hf O O O Ti O O O O O Ti O Ti O O Ti O O Ti O O O O O Ti O Ti O O O O Ti Ti O Ti Ti O Ti O O", "tags": "101110010000011110111100011001100101111000100010100000101101001000011010121221211211122112111121122211222212222121212122112212211112111222211212111111111111111111111111111111111111", "positions_angstrom": [[6.716, 7.615, 11.336], [4.267, 9.809, 8.69], [4.39, 1.68, 10.953], [4.57, 3.223, 11.422], [3.704, 0.826, 12.168], [1.011, 0.326, 6.643], [6.202, 9.382, 6.769], [8.088, 6.866, 15.244], [4.406, 6.244, 7.111], [1.91, 1.123, 5.541], [3.037, 5.492, 7.502], [6.726, 3.792, 5.082], [10.164, 8.204, 6.53], [0.943, 6.186, 9.991], [7.237, -0.132, 15.926], [1.18, 0.712, 12.727], [9.635, 4.218, 10.32], [7.624, 4.59, 7.5], [2.141, 9.95, 10.482], [8.231, 9.701, 10.87], [5.952, 5.334, 12.312], [3.406, 1.501, 9.668], [8.337, 10.475, 7.76], [10.288, 6.881, 9.071], [7.386, 8.302, 8.808], [1.659, 3.846, 9.154], [8.241, 5.264, 15.503], [5.408, 3.419, 7.363], [9.9, 5.67, 8.065], [2.381, -0.135, 12.048], [6.16, 6.895, 12.692], [10.489, 1.35, 7.348], [3.357, 1.663, 6.068], [0.742, 4.576, 10.257], [8.288, 2.269, 6.428], [10.099, -0.03, 17.383], [4.187, 9.285, 14.962], [3.046, 6.637, 21.016], [7.874, 8.202, 10.35], [9.252, 4.658, 5.578], [2.946, 2.609, 7.349], [0.332, 9.541, 5.917], [4.705, 7.442, 13.188], [2.288, 4.052, 7.677], [7.985, 3.82, 6.11], [8.599, 2.178, 9.064], [8.331, 3.261, 10.207], [4.647, 9.438, 7.149], [2.882, 0.027, 9.157], [0.233, 6.815, 5.895], [1.908, 10.267, 7.867], [6.268, 4.406, 8.353], [8.918, 1.454, 7.666], [4.84, 5.424, 5.746], [5.266, 3.94, 12.72], [10.433, 8.205, 8.144], [2.62, 8.999, 12.854], [6.875, 3.966, 9.808], [7.622, 9.087, 7.423], [9.174, 7.238, 10.22], [4.16, 0.255, 6.296], [5.475, 5.844, 8.32], [0.887, 4.098, 13.202], [4.175, 7.852, 6.902], [10.364, 5.351, 6.533], [8.543, 8.26, 6.37], [1.026, 4.237, 6.676], [3.483, 8.188, 13.943], [5.056, -0.384, 17.598], [4.233, 2.712, 5.152], [8.193, 2.302, 11.504], [5.255, 3.833, 5.767], [9.623, 7.436, 15.034], [6.894, -0.341, 25.018], [7.379, 1.459, 20.958], [6.897, 3.159, 25.028], [1.643, -0.343, 25.019], [8.255, 3.362, 21.106], [2.938, 8.4, 24.65], [0.533, 6.692, 21.459], [4.556, 6.622, 19.623], [9.664, 1.407, 23.259], [5.838, 3.233, 21.482], [0.53, -0.445, 21.422], [5.936, 1.542, 19.567], [9.335, 6.659, 25.071], [6.942, 4.906, 23.066], [1.829, 5.004, 17.669], [8.534, 5.178, 19.565], [6.939, 8.409, 23.061], [1.935, 4.873, 20.981], [0.932, 8.427, 19.301], [8.315, -0.379, 21.131], [3.221, 4.658, 19.328], [6.943, 1.416, 23.064], [2.433, -0.688, 17.156], [9.704, 3.449, 19.48], [1.691, 4.903, 23.066], [2.941, 1.403, 24.652], [6.895, 6.66, 25.02], [7.197, 8.359, 20.934], [6.022, 8.149, 19.178], [8.19, 8.406, 24.645], [4.411, 8.402, 23.259], [0.277, -0.343, 23.545], [8.191, 1.405, 24.649], [9.007, 1.538, 19.649], [8.191, 4.906, 24.652], [2.939, 4.901, 24.654], [0.276, 6.656, 23.546], [4.084, 6.653, 25.076], [4.607, -0.152, 19.699], [4.089, 3.152, 25.078], [3.423, 1.51, 19.3], [5.525, 6.654, 23.549], [8.264, 6.56, 21.485], [4.413, 4.904, 23.266], [4.601, 3.168, 19.905], [1.642, 6.653, 25.022], [0.28, 3.156, 23.549], [0.566, 3.168, 21.214], [9.737, -0.413, 19.576], [9.335, -0.346, 25.07], [9.662, 8.407, 23.253], [2.603, 1.375, 15.888], [4.083, -0.352, 25.072], [1.693, 1.413, 23.065], [3.138, -0.217, 21.215], [8.91, 8.115, 19.668], [3.214, 4.042, 16.547], [2.031, 8.532, 21.02], [5.53, 3.156, 23.553], [0.58, 5.268, 19.418], [1.954, 1.423, 20.945], [5.806, -0.462, 21.303], [4.415, 1.406, 23.265], [1.689, 8.404, 23.062], [9.338, 3.154, 25.072], [5.524, -0.346, 23.546], [5.755, 6.749, 21.383], [1.222, 1.245, 17.422], [1.646, 3.156, 25.027], [1.041, 6.924, 17.085], [9.663, 4.906, 23.262], [10.769, 1.595, 14.024], [0.972, 0.728, 19.352], [0.758, 5.623, 13.607], [3.482, 8.583, 19.451], [5.834, 1.012, 10.635], [10.0, 3.24, 13.562], [7.365, 0.663, 11.535], [4.218, 4.148, 13.93], [0.719, 6.589, 15.17], [1.033, 3.093, 18.242], [8.049, 2.245, 15.448], [3.989, 0.076, 16.153], [9.636, 0.21, 14.406], [3.134, 3.141, 21.313], [9.632, 6.562, 20.195], [3.334, 6.667, 17.896], [6.891, 0.302, 13.232], [5.809, 4.905, 19.586], [1.852, 3.067, 14.045], [10.517, 2.016, 15.913], [6.598, 1.556, 14.52], [0.446, 4.819, 16.042], [9.264, 3.806, 15.916], [7.829, -0.528, 18.473], [7.4, 7.642, 16.501], [2.438, 7.336, 14.825], [1.343, 4.043, 11.663], [2.179, 8.157, 17.921], [8.926, 0.574, 16.024], [7.224, 7.094, 13.894], [3.432, 3.026, 15.141], [7.166, 4.916, 20.998], [4.92, 1.639, 15.365], [6.776, 9.128, 17.437], [8.952, 3.544, 17.603], [6.35, 2.926, 13.385]]}, "run_times": ["melt and quench of 2 cells with the learned potential PET-MAD, 64 runs (180 atoms): 2,387 to 5,662 s each on 4 vCPUs (AMD EPYC, Intel Xeon).", "r²SCAN relaxation, 128 runs (180 atoms): 97 to 650 s each on 16 vCPUs (AMD EPYC, Intel Xeon).", "HSE06 single point, 4 runs (180 atoms): 464 to 600 s each on 16 vCPUs (AMD EPYC)."]}